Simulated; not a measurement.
{"formula": "In3ZrS6", "space_group": "P2_1/m", "property": "relaxed structure and formation energy", "method": {"name": "r²SCAN", "program": "dft", "known_error": "On compounds other than oxides and halides in our tests, it missed measured formation enthalpies by 0.06 eV per atom and volumes by 1.6% on average. Its competing phases and elements may have used any of our builds. Put on one zero, their energies agreed within 0.13 meV per atom in nine of ten, but about one magnetic run in fifty ended in another state."}, "notes": ["A learned potential took the relaxation's first steps, and DFT finished it. No distortion of lower symmetry was looked for, except any that an order of spins or orbitals brings, so the crystal may be unstable against one.", "The hull is built from a list of measured and predicted phases of these elements, in the same method. Most of those were relaxed by a learned potential and then loosely by DFT, which in a few left the potential's cell as it was.", "In our tests the cohesive energies of 22 transition metals missed by 0.4 eV per atom on average, and a compound carries its elements' errors in proportion.", "A label such as In1 counts that element's sites, in the structure's order.", "The formation energy is relative to tetragonal In, ω-Zr (lower in r²SCAN than its usual form) and orthorhombic S₈.", "Our list of phases has no other structure of this formula, so none was compared."], "caution": "Some of these results are doubtful; see the notes after them.", "values": {"formation_energy_eV_per_atom": -0.957, "energy_above_hull_meV_per_atom": 105, "cohesive_energy_eV_per_atom": 4.02, "band_gap_eV": 0.0, "states_at_fermi_level_per_eV_per_atom": 0.09, "unenhanced_sommerfeld_coefficient_mJ_per_K2_per_mol_of_atoms": 0.22, "density_g_per_cm3": 4.42, "volume_Å3_per_atom": 23.61, "magnetic_order": "none", "dimensions_of_bonding": 3, "is_polar": false, "nearest_neighbours_Å": {"In–S": 2.43, "Zr–S": 2.68}, "neighbours": {"In1": "3 S at 2.54 Å and 2 In at 3.25 Å [InS₃, with angles of 96 and 98°]", "In2": "6 S at 2.46 to 2.87 Å [InS₆ octahedron, uneven bonds, angles 74 to 107°]", "In3": "4 S (1 at 2.43, 1 at 2.45 and 2 at 2.46 Å) [InS₄, with angles of 92, 100, 122 and 123°]", "Zr": "8 S at 2.68 to 3.01 Å", "S1": "3 In (2 at 2.53 and 1 at 2.54 Å)", "S2": "3 In (2 at 2.46 and 1 at 2.62 Å) and 1 Zr at 3.01 Å", "S3": "3 Zr (2 at 2.71 and 1 at 2.73 Å) and 2 In at 2.87 Å", "S4 and S5": "1 In at 2.45 to 2.46 Å, 2 Zr at 2.68 to 2.70 Å and 1 S at 2.84 Å", "S6": "3 In (1 at 2.43 and 2 at 2.54 Å)"}, "shortest_distances_of_other_pairs_Å": {"Zr–Zr": 3.77, "In–Zr": 3.88}, "lowest_mixture_of_other_formulas": [{"formula": "In2S3", "space_group": "I4_1/amd", "share_of_atoms": 0.5, "formation_energy_eV_per_atom": -0.767, "structure_is_from": "the Materials Project"}, {"formula": "ZrS2", "space_group": "P-3m1", "share_of_atoms": 0.3, "formation_energy_eV_per_atom": -1.793, "structure_is_from": "the Materials Project"}, {"formula": "InS", "space_group": "P6_3/mmc", "share_of_atoms": 0.2, "formation_energy_eV_per_atom": -0.707, "structure_is_by_analogy": true}], "energy_above_that_mixture_meV_per_atom": 105}, "structure": {"cell": {"a": 11.398, "b": 3.765, "c": 12.12, "beta": 114.79}, "sites": [["In", "2e", 0.0776, 0.25, 0.4437], ["In", "2e", 0.6089, 0.25, 0.2946], ["In", "2e", 0.7892, 0.25, 0.7902], ["Zr", "2e", 0.3151, 0.25, 0.9794], ["S", "2e", 0.3225, 0.25, 0.552], ["S", "2e", 0.3612, 0.25, 0.2426], ["S", "2e", 0.5064, 0.25, 0.8997], ["S", "2e", 0.7572, 0.25, 0.1939], ["S", "2e", 0.8493, 0.25, 0.0093], ["S", "2e", 0.9486, 0.25, 0.7057]], "relaxed_in": "r²SCAN", "before_relaxation": {"source": "a calculated one from the Alexandria database", "space_group": "P2_1/m", "cell": {"a": 11.469, "b": 3.783, "c": 12.309, "beta": 113.47}, "sites": [["In", "2e", 0.0834, 0.25, 0.449], ["In", "2e", 0.6123, 0.25, 0.2911], ["In", "2e", 0.7869, 0.25, 0.7877], ["Zr", "2e", 0.3189, 0.25, 0.9859], ["S", "2e", 0.3247, 0.25, 0.5569], ["S", "2e", 0.363, 0.25, 0.2377], ["S", "2e", 0.5039, 0.25, 0.8999], ["S", "2e", 0.755, 0.25, 0.1831], ["S", "2e", 0.8452, 0.25, 0.0037], ["S", "2e", 0.946, 0.25, 0.7004]]}}, "notes_on_the_results": {"notes": ["The states at the Fermi level are averaged over about 0.1 eV. Its bands overlap so little that this average may be what gives it most of them, so they and the Sommerfeld coefficient are only rough.", "Through its 3 S, In1 shares corners with 6 In (In–S–In 96 to 115°). Through its 6 S, In2 shares a face with 1 Zr, edges with 2 In and 2 Zr, and corners with 4 In (In–S–In 108 to 130°) and 2 Zr. Through its 4 S, In3 shares edges with 2 Zr, and corners with 6 In (In–S–In 100 to 130°). Through its 8 S, Zr shares faces with 1 In and 2 Zr, edges with 4 In and 2 Zr, and corners with 2 In.", "The InS in the mixture lies 5 meV per atom below a measured form, which is in space group Pnnm (COD 1540925).", "No lower state came from starting with parallel spins.", "It has no gap, as the valence and conduction bands overlap, by at least 0.08 eV.", "Its bands, in r²SCAN, touch or overlap only slightly, and that functional can close a real gap."]}, "run_times": {"relaxation_and_ground_state": ["The learned potential PET-MAD, first guess at the structure, which DFT may not use (20 atoms): 12 s on 4 vCPUs (AMD EPYC).", "r²SCAN single point (20 atoms, 18 k-points, spin-polarised): 27 s on 4 vCPUs (AMD EPYC).", "r²SCAN single point, 4 runs (20 atoms): from 8 s (84 k-points, light settings) to 18 s (192 k-points) on 16 vCPUs (AMD EPYC), summing to 58 s.", "r²SCAN relaxation (20 atoms, 84 k-points, 8 steps): 22 s on 16 vCPUs (AMD EPYC).", "r²SCAN single point with band energies, 2 runs (20 atoms, 96 k-points): 16 s (bands at 27 k-points) and 27 s (bands at 176 k-points) on 16 vCPUs (AMD EPYC).", "Together these used 35 vCPU-minutes."]}}